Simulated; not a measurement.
{"formula": "Cu2HgGeS4", "space_group": "I-42m", "property": "core-level shift in X-ray photoemission", "of": {"line": "Cu 2p", "reference": "copper, in space group 225"}, "method": {"name": "r²SCAN without spin–orbit coupling, with a core electron taken out of one atom in a supercell of 64 atoms, and the valence electrons relaxed (ΔSCF). Our own script subtracts the reference crystal's result", "program": "VASP 6.6.1, with our DFT code and pydefect 0.10.1 for a charged supercell's images", "known_error": "In our tests on 31 lines of mostly covalent crystals with a gap and no oxygen or halogen, it missed the measured shifts by 0.3 eV on average, usually too high, and by about 0.9 in diamond, AlN and ZnS, while in ionic oxides most shifts were about 1 eV too high."}, "notes": ["The hole leaves the supercell charged. The screening part includes a correction of +0.18 eV for its periodic images, with the electrons' permittivity of 10.4 to 10.8 that our DFT code gives in r²SCAN.", "Counted from the valence band's top, as the known error's measurements of such crystals are too, a shift tells as much of that top as of the atom's charge. Counted from the Fermi level, as most spectra are, the line would lie higher by up to that top's real distance from the conduction band. The top is r²SCAN's, whose error differs between kinds of state, so a small shift between two crystals with unlike tops may be the functional's.", "A positive shift is a higher binding energy than the reference's. The initial-state part is from the level's depth in the ground state, and the screening part is positive where the hole is screened less well than in the reference. Satellites, vibrations and surfaces are left out.", "The level's depth is from the crystal's own cell, and the screening part from two runs of the supercell with the same settings, with the hole and without. There the hole's atom is a species of its own, and the others may have softer PAW files.", "The reference was calculated at its measured structure.", "The remaining notes are on the crystal's structure and ground state.", "The ground state's two gaps alone don't show whether spin–orbit coupling has inverted the bands.", "r²SCAN puts Cu's and Ag's filled d levels too high, so such a compound's gap is typically 0.6 to 1.1 eV too narrow, and can close."], "structure": {"cell": {"a": 5.507, "c": 10.492}, "sites": [["Cu", "4d", 0, 0.5, 0.25], ["Hg", "2a", 0, 0, 0], ["Ge", "2b", 0, 0, 0.5], ["S", "8i", 0.2251, 0.2251, 0.365]], "relaxed_in": "r²SCAN", "starting_structure": "a measured one from the Crystallography Open Database"}, "values": {"binding_energy_from_the_valence_band_top_eV": 932.26, "binding_energy_shift_eV": -0.44, "initial_state_part_eV": -1.32, "screening_part_eV": 0.88, "counted_from": "the valence band's top", "reference_counted_from": "the Fermi level"}, "ground_state": {"method": "r²SCAN", "program": "our DFT code", "energy_above_hull_meV_per_atom": 0, "magnetic_order": "none"}, "run_times": {"this_property": ["Our DFT code, r²SCAN DFPT permittivity and Born charges with their ground state (8 atoms, 200 k-points, 10×10×10 k-mesh for the density and further k-points of its own for the field's response): 38 s on 16 vCPUs (AMD EPYC).", "pydefect, image-charge correction: 2 s on 4 vCPUs (Intel Xeon).", "Its runs, timed or not, include those on its reference."]}}